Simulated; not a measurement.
{"formula": "HfVIr", "space_group": "Imma", "property": "Bader charges", "method": {"name": "r²SCAN, with Bader's analysis of the density", "program": "our DFT code", "known_error": "In our tests on over 100 crystals, our DFT code's and VASP's mean charges of an element differed by 0.01 e in the median, and by about 0.3 e at most, in perchlorates, where our DFT code's match a calculation with all the electrons."}, "notes": ["A Bader charge is not an oxidation state: in a salt it's usually smaller, and in an alloy it also counts how the atoms share the space.", "Our own script averages the atoms' charges, and gives any maximum of the density on a bond between two like atoms of a non-metal or metalloid to those atoms.", "Electrons between the atoms, as in an electride, count as an atom's unless the density has a maximum there.", "The values leave out spin–orbit coupling."], "structure": {"cell": {"a": 4.951, "b": 5.421, "c": 7.206}, "sites": [["Hf", "4e", 0, 0.25, 0.6221], ["V", "4c", 0.25, 0.25, 0.25], ["Ir", "4a", 0, 0, 0]], "relaxed_in": "r²SCAN", "starting_structure": "a calculated one, made by putting other elements into a structure from the Materials Project or the Crystallography Open Database and relaxing it with the learned potential PET-OMat"}, "values": {"mean_charges_e": {"Hf": 1.53, "V": 0.57, "Ir": -2.11}, "mean_basin_volumes_Å3": {"Hf": 13.9, "V": 11.7, "Ir": 22.8}}, "ground_state": {"method": "r²SCAN", "program": "our DFT code", "energy_above_hull_meV_per_atom": 0, "magnetic_order": "none"}, "run_times": {"this_property": ["Our DFT code, r²SCAN single point with Bader charges (6 atoms, 10×10×10 k-mesh): 42 s on 4 vCPUs (AMD EPYC)."]}}